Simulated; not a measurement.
{"formula": "KVOF3", "space_group": "Pnma", "property": "lattice thermal conductivity", "of": {"temperature_K": 300}, "method": {"name": "the phonons' Boltzmann equation with three-phonon, four-phonon and isotope scattering but none by spins, and wave-like tunnelling between branches, on forces from r²SCAN+U", "program": "The DFT code, phono3py 4.13 and FourPhonon 1.3, with our own scripts for the force constants", "known_error": "In our test of r²SCAN near 300 K on 7 crystals with such strongly damped phonons, it was typically a factor of 1.4 from the measured value, and mostly too low. None of those was a metal or a magnet, or held hydrogen."}, "notes": ["The crystal is taken as perfectly ordered, and any mixing of its elements on one kind of site, as in a solid solution, would usually lower the conductivity, and greatly if their masses differ widely.", "The conductivity is a mean over directions, for the perfect lattice as it is at 0 K, whether or not that survives to this temperature.", "The force constants were fitted to the forces in 36 randomly displaced supercells, with Born charges found by perturbation theory with PBEsol+U, on the crystal as relaxed in that, with a U of 2.4 eV on V.", "The forces are those of the antiferromagnetic state that was calculated, at 0 K. Heat that the spins carry is left out, and so is their scattering of phonons. That scattering would lower the lattice's part, above all where the spins are disordered. In our test at 300 K, MnF₂, MnO and MnTe, and NiO and Fe₂O₃ with a U, came out at 0.7 to 1.4 times their measured conductivities, but Cr₂O₃ at 3.4 times.", "The strongest bonds set the cubic forces' share, which says little of a loosely held atom.", "The carriers' medians are weighted by the heat that each mode carries, and that of the free path needn't be the product of the other two. These medians follow whichever modes still carry the heat, so more scattering can raise them.", "The carriers' speed along a direction is only its part that way, and the figures that name no direction are of the mean.", "Branches are counted from the lowest at each wavevector.", "The phonons' mesh has 105 wavevectors, and a listed mode's share of the heat is that of all its equivalent wavevectors together. The modes nearest Γ also stand for the longer waves that the mesh misses, so their shares, and those of the lowest frequencies, depend on the mesh. The four-phonon rates are sampled at random, so the lifetime and share of a mode that is scattered mostly that way can be far off.", "Tunnelling between branches is in the conductivity, and is left out of the shares of the heat and of the medians.", "An element's sites are numbered in the order in which the structure lists them.", "The heat capacity and the diffusivity too are the vibrations' alone.", "Wavevectors q are in the reciprocal axes of the conventional cell.", "The remaining notes are on the crystal's structure and ground state.", "In our tests on five chlorides and bromides, the gap in r²SCAN with a U was up to 1.5 eV too narrow. We have tested no fluoride, whose gap may be several eV too narrow.", "r²SCAN+U can choose the wrong magnetic order, or give one to a crystal that really has none.", "A U can give moments to a compound with one d electron that really has none, as it does the metal SrVO₃, and VO₂, whose ions really pair."], "caution": "Some of these results are doubtful; see the notes after them.", "values": {"conductivity_W_per_m_K": 1.3, "conductivity_by_axis_W_per_m_K": {"a": 0.92, "b": 2.1, "c": 0.8}, "isotopically_pure_conductivity_W_per_m_K": 1.3, "conductivity_in_100_nm_grains_W_per_m_K": 1.2, "conductivity_by_axis_within_one_100_nm_grain_W_per_m_K": {"a": 0.79, "b": 2.0, "c": 0.69}, "frequency_below_which_heat_is_carried_in_100_nm_grains_cm-1": {"50%": 58, "90%": 401}, "percent_of_heat_by_the_lowest_three_branches_in_100_nm_grains": 38, "lattice_thermal_diffusivity_mm2_per_s": 0.55, "isochoric_heat_capacity_MJ_per_m3_K": 2.31, "heat_carriers": {"median_free_path_nm": 5.9, "median_speed_km_per_s": 2.4, "median_lifetime_ps": 2.4, "percent_of_heat_capacity_that_carries_half_the_heat": 0.96}, "heat_carriers_along_the_best_direction": {"median_speed_km_per_s": 2.3, "median_lifetime_ps": 1.5, "percent_of_heat_capacity_that_carries_half_the_heat": 1.7}, "heat_carriers_along_the_worst_direction": {"median_speed_km_per_s": 2.0, "median_lifetime_ps": 4.8, "percent_of_heat_capacity_that_carries_half_the_heat": 0.13}, "frequency_below_which_heat_is_carried_cm-1": {"50%": 53, "90%": 400}, "percent_of_heat_by_frequency_cm-1": {"0 to 50": 43, "50 to 100": 27, "100 to 150": 5, "150 to 200": 2, "200 to 250": 1, "250 to 300": 2, "300 to 350": 5, "350 to 400": 6, "400 to 450": 5, "450 to 500": 1, "over 500": 4}, "percent_of_heat_by_branch": {"1": 20, "2": 16, "3": 7, "4": 13, "5": 6, "6": 1, "7 to 144": 37}, "modes_that_carry_the_most_heat": [{"branch": 4, "at": "q = (0, 1/5, 0)", "equivalent_wavevectors": 2, "frequency_cm-1": 53, "speed_km_per_s": 5.2, "lifetime_ps": 6.1, "percent_of_heat": 4.5}, {"branch": 1, "at": "q = (0, 0, 1/3)", "equivalent_wavevectors": 2, "frequency_cm-1": 18, "speed_km_per_s": 2.0, "lifetime_ps": 40, "percent_of_heat": 4.1}, {"branch": 1, "at": "q = (1/7, 0, 0)", "equivalent_wavevectors": 2, "frequency_cm-1": 14, "speed_km_per_s": 2.2, "lifetime_ps": 49, "percent_of_heat": 4.1}, {"branch": 2, "at": "q = (1/7, 1/5, 1/3)", "equivalent_wavevectors": 8, "frequency_cm-1": 39, "speed_km_per_s": 2.4, "lifetime_ps": 7.9, "percent_of_heat": 3.4}, {"branch": 3, "at": "q = (1/7, 0, 0)", "equivalent_wavevectors": 2, "frequency_cm-1": 27, "speed_km_per_s": 3.9, "lifetime_ps": 9.4, "percent_of_heat": 2.5}, {"branch": 4, "at": "q = (1/7, 1/5, 0)", "equivalent_wavevectors": 4, "frequency_cm-1": 57, "speed_km_per_s": 4.5, "lifetime_ps": 2.9, "percent_of_heat": 2.5}, {"branch": 4, "at": "q = (1/7, 0, 1/3)", "equivalent_wavevectors": 4, "frequency_cm-1": 42, "speed_km_per_s": 3.4, "lifetime_ps": 4.8, "percent_of_heat": 2.3}, {"branch": 2, "at": "q = (1/7, 1/5, 0)", "equivalent_wavevectors": 4, "frequency_cm-1": 31, "speed_km_per_s": 2.6, "lifetime_ps": 6.9, "percent_of_heat": 2.0}], "heat_capacity_weighted_anharmonic_linewidth_percent_of_frequency": 4.9, "cubic_forces_at_classical_thermal_displacements_percent_of_harmonic": 19, "four_phonon_percent_of_heat_carrying_phonons_scattering": 17, "tunnelling_percent_of_conductivity": 32}, "structure": {"cell": {"a": 7.185, "b": 7.531, "c": 13.127}, "sites": [["K", "4c", 0.0895, 0.25, 0.1036], ["K", "4c", 0.3259, 0.25, 0.6419], ["V", "8d", 0.135, 0.0038, 0.3953], ["O", "8d", 0.1217, 0.038, 0.2755], ["F", "4c", 0.2, 0.25, 0.4385], ["F", "4c", 0.4304, 0.25, 0.8911], ["F", "8d", 0.1159, 0.0541, 0.9185], ["F", "8d", 0.1229, 0.5372, 0.5615]], "relaxed_in": "r²SCAN+U (U = 1 eV on V)", "starting_structure": "a calculated one from the Materials Project"}, "ground_state": {"method": "r²SCAN+U", "program": "dft", "energy_above_hull_meV_per_atom": 0, "magnetic_order": "antiferromagnetic"}, "notes_on_the_results": {"notes": ["The conductivity would be 19% higher without four-phonon scattering, and unchanged in the relaxation-time approximation.", "Our own correction for the longest sound waves, which phono3py's mesh samples poorly, gives 11% of the conductivity.", "The grains' walls are taken to scatter every phonon. The conductivity in grains includes 0.41 W/(m K) of tunnelling, which was calculated again with the walls' scattering added to the modes' widths. The values by axis within one grain include tunnelling.", "Tunnelling isn't calculated again for the mean values without four-phonon scattering and with one isotope of each element, but is held at 0.41 W/(m K).", "By the fitted force constants, the lowest optical mode at Γ is 38 cm⁻¹, moving the atoms mostly along a, with 38% of its kinetic energy on F (12% on F3 and 12% on F4), 34% on V and 22% on K (13% on K1); and the lowest mode of the waves that double the cell, at q = (0, 0, 1/2), is 25 cm⁻¹, moving the atoms mostly along a, with 36% of its kinetic energy on F (12% on F3 and 12% on F4), 32% on V and 23% on K (12% on K1 and 11% on K2). Under 40 cm⁻¹ the fit can be off by tens of cm⁻¹, and can hide a weak instability. A mode can be low because its atoms are heavy, so these shares needn't show which atom is held most loosely.", "At 300 K its phonons are strongly damped. Heat then also shifts their frequencies, which is left out, and can change the value by a third or more.", "A separate calculation of its harmonic spectrum, by frozen waves, found no imaginary mode at its own wavevectors."]}, "run_times": {"this_property": ["Drawing of randomly displaced supercells: 4 s on 4 vCPUs (AMD EPYC).", "r²SCAN+U single point, 40 runs (spin-polarised): from 43 s (144 atoms, 2 k-points) to 6.7 min (240 atoms, 4 k-points) on 16 vCPUs (Intel Xeon), summing to 91 min.", "PBEsol+U single point, 3 runs (48 atoms, spin-polarised): from 7 s (18 k-points) to 76 s (72 k-points) on 16 vCPUs, summing to 1.9 min.", "PBEsol+U search for the lowest filling of the orbitals (48 atoms, 4 k-points, spin-polarised, light settings): 66 s on 4 vCPUs (Intel Xeon).", "PBEsol+U relaxation (48 atoms, 18 k-points, spin-polarised, 6 steps): 58 s on 16 vCPUs (Intel Xeon).", "PBEsol+U single point with band energies, 2 runs (48 atoms, 72 k-points, spin-polarised): 67 s (bands at 25 k-points) and 1.7 min (bands at 43 k-points) on 16 vCPUs (Intel Xeon).", "PBEsol+U DFPT permittivity and Born charges with their ground state (48 atoms, 24 k-points, further k-points of its own for the field's response, spin-polarised): 3.9 min on 16 vCPUs (Intel Xeon).", "phono3py and FourPhonon, phonon Boltzmann transport with three-phonon scattering and randomly sampled four-phonon processes, after a fit of force constants to given forces (48 atoms, 105 three-phonon q-points): 9.7 min on 16 vCPUs (AMD EPYC).", "Together these used 30 vCPU-hours."]}}